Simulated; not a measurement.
{"formula": "GaAl2N3", "space_group": "Cc", "property": "Seebeck coefficient against doping and temperature", "of": {"carriers": "electrons"}, "method": {"name": "Boltzmann equation at a constant relaxation time, on HSE06's bands with spin–orbit coupling, as our own script fitted them to its levels and r²SCAN's", "program": "The DFT code and BoltzTraP2 26.3.1", "known_error": "In our only tests with gaps over 1 eV in r²SCAN, on three oxides and TiCoSb, whose gaps reach 2.2 eV, it fell short of all 14 measured coefficients, typically by a third."}, "notes": ["BoltzTraP2 interpolated the bands from 617 k-points that symmetry leaves distinct, and misses further points near the edges by about 1 meV.", "Each mass is that of one parabolic band with as many electrons and the same conductivity or Seebeck coefficient.", "The values without an axis are for grains of all orientations side by side. In so low a symmetry the axes are the conductivity's principal ones, which are found anew at each doping and temperature.", "While one sign of carrier conducts, the coefficient depends on how the relaxation time changes with energy, and not on its length. The second set of values has scattering in proportion to the density of states, which in doped crystals missed measurements by more, nearly always falling short, and sometimes had the wrong sign.", "The highest power factor is sought among the dopings of 10¹⁷ to 10²¹ per cm³ that give the coefficient the carriers' own sign, and leave the Fermi level within 0.5 eV of the gap.", "Doping only moves the Fermi level in the static crystal's bands, which is crude at 10²¹ per cm³. Phonon drag and polarons are left out, and whether the crystal can be so doped or so heated isn't calculated.", "The remaining notes are on the crystal's structure and ground state.", "The gap in r²SCAN is typically 20 to 30% too narrow, by our tests."], "structure": {"cell": {"a": 5.403, "b": 9.359, "c": 5.404, "beta": 109.48}, "sites": [["Ga", "4a", 0, 0.0844, 0], ["Al", "4a", 0, 0.2512, 0.4998], ["Al", "4a", 0.4993, 0.0831, 0.4998], ["N", "4a", 0.3692, 0.4123, 0.118], ["N", "4a", 0.3716, 0.245, 0.6281], ["N", "4a", 0.3837, 0.083, 0.1286]], "relaxed_in": "r²SCAN", "starting_structure": "a calculated one from the Alexandria database"}, "values": {"net_doping_per_cm3": [1e+18, 1e+19, 1e+20, 1e+21], "seebeck_coefficient_microvolt_per_K": {"300 K": [-454, -266, -112, -29], "600 K": [-564, -368, -185, -57], "900 K": [-623, -425, -234, -83]}, "seebeck_coefficient_with_scattering_by_density_of_states_microvolt_per_K": {"300 K": [-349, -174, -72, -18], "600 K": [-483, -291, -132, -35], "900 K": [-554, -358, -179, -53]}, "seebeck_coefficient_by_axis_microvolt_per_K": {"best conducting": {"300 K": [-448, -261, -110, -29], "600 K": [-561, -365, -184, -58], "900 K": [-621, -424, -234, -83]}, "second": {"300 K": [-448, -262, -111, -28], "600 K": [-561, -365, -183, -56], "900 K": [-620, -422, -232, -82]}, "third": {"300 K": [-470, -279, -115, -29], "600 K": [-572, -375, -188, -58], "900 K": [-627, -429, -237, -83]}}, "conductivity_over_relaxation_time_1e18_per_ohm_m_s": {"300 K": [0.076, 0.76, 7.5, 71], "600 K": [0.075, 0.75, 7.4, 71], "900 K": [0.074, 0.74, 7.3, 71]}, "conductivity_over_relaxation_time_by_axis_1e18_per_ohm_m_s": {"best conducting": {"300 K": [0.082, 0.81, 7.8, 73], "600 K": [0.078, 0.78, 7.6, 73], "900 K": [0.076, 0.76, 7.5, 73]}, "second": {"300 K": [0.081, 0.8, 7.7, 71], "600 K": [0.077, 0.77, 7.6, 70], "900 K": [0.075, 0.75, 7.4, 70]}, "third": {"300 K": [0.064, 0.66, 7.1, 70], "600 K": [0.07, 0.7, 7.1, 70], "900 K": [0.07, 0.71, 7.1, 69]}}, "fermi_level_above_the_conduction_band_bottom_eV": {"300 K": [-0.06, 0.01, 0.11, 0.41], "600 K": [-0.19, -0.06, 0.08, 0.4], "900 K": [-0.34, -0.16, 0.04, 0.4]}, "conductivity_mass_in_electron_masses": {"300 K": [0.37, 0.37, 0.37, 0.4], "600 K": [0.38, 0.38, 0.38, 0.4], "900 K": [0.38, 0.38, 0.38, 0.4]}, "seebeck_mass_in_electron_masses": {"300 K": [0.74, 0.78, 0.89, 0.97], "600 K": [0.87, 0.87, 0.91, 0.97], "900 K": [0.91, 0.91, 0.92, 0.96]}, "highest_power_factor_over_relaxation_time_1e10_W_per_m_K2_s": {"300 K": 9.4, "600 K": 28, "900 K": 52}, "doping_at_that_power_factor_per_cm3": {"300 K": 1e+20, "600 K": 3e+20, "900 K": 4e+20}, "seebeck_coefficient_at_that_power_factor_microvolt_per_K": {"300 K": -114, "600 K": -121, "900 K": -127}, "gap_of_these_bands_eV": 4.56}, "ground_state": {"method": "r²SCAN", "program": "dft", "energy_above_hull_meV_per_atom": 18, "magnetic_order": "none"}, "notes_on_the_results": {"notes": ["The bands are r²SCAN's, corrected by a fit to HSE06's own levels at 63 k-points. Near the edges the fit misses a point that is left out of it by about 1 meV, on average.", "The bands have a gap of 4.56 eV, against a gap of 3.85 eV in r²SCAN with spin–orbit coupling.", "Within 0.3 eV of their bottom, the conduction bands have minima at the zone-boundary point k = (0, 1, 0) (one valley), at the zone-boundary point k = (0.5, 0.5, −0.5) (2 valleys, 0.04 eV higher) and at Γ (one valley, 0.07 eV higher). Here k is in the reciprocal axes of the conventional cell. Valleys with a barrier of under 15 meV between them count as one.", "The remaining notes are on the crystal's structure and ground state.", "Another structure of this formula, one from the Materials Project in space group Cm, lies 12 meV per atom below the crystal."]}, "run_times": {"this_property": ["r²SCAN+SOC single point with band energies, 8 runs (12 atoms, 80 k-points): from 9 s (bands at 15 k-points) to 23 s (bands at 129 k-points) on 16 vCPUs (AMD EPYC), summing to 2.4 min.", "Gaussian-process model of a hybrid's correction to the bands, 3 runs: 5 to 6 s each on 4 vCPUs (AMD EPYC), summing to 17 s.", "HSE06+SOC single point with band energies, 2 runs (12 atoms, 36 k-points, light settings): 69 s (bands at 28 k-points) and 80 s (bands at 20 k-points) on 16 vCPUs (AMD EPYC).", "BoltzTraP2, band interpolation and Boltzmann transport (12 atoms, 16 bands, 617 irreducible k-points): 10 s on 4 vCPUs (AMD EPYC).", "BoltzTraP2, band interpolation and search for valleys (12 atoms, 16 bands, 617 irreducible k-points): 6 s on 4 vCPUs (AMD EPYC).", "Together these used 80 vCPU-minutes."]}}